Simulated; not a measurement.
{"reaction": "SiCl2(OiPr)2 → SiCl2(OiPr) + OiPr", "what": "Loss of OiPr from dichlorodiisopropoxysilane as a radical, in the gas", "ligands": {"OiPr": "isopropoxo"}, "about": "Each species is calculated as one uncharged molecule in vacuum, in its lowest form found, whatever its form in a real solid, liquid or vapour. Molecules are chosen to fill series, and some have never been made.", "series": ["Loss of OiPr from MCl2(OiPr)2 as a radical, in the gas", "Loss of X from SiCl2X2 as a radical, in the gas", "Loss of OiPr from Si(OiPr)ₙCl₄₋ₙ as a radical, in the gas"], "method": {"program": "The DFT code, in Gaussian basis sets, with all electrons and scalar relativity (X2C).", "structures": "Shapes, conformers and spins were searched with the learned potential OrbMol-v2. The lowest few of each spin were then relaxed in PBE0-D3(BJ), which also gave the harmonic vibrations. That used x2c-TZVPPall on C and H, and the energies' basis on other atoms.", "energies": "Single points on those structures, each with a search for lower electronic states, in x2c-TZVPPall (quadruple zeta from K on) with added diffuse functions, and with no counterpoise correction. Open shells are unrestricted, and so is a singlet where that lowers it. Each species has the spin that is lowest in ωB97M-V, which is the main method. ωB97M(2) is a double hybrid.", "CCSD(T)": "On restricted Hartree–Fock orbitals, in x2c-TZVPPall, plus MP2's change on going to x2c-QZVPPall with added diffuse functions. Hf to Hg instead have cc-pwCVTZ-PP and cc-pwCVQZ-PP, with core potentials. The valence is correlated, with any shells just under it, and the rest is frozen. It isn't extrapolated to a complete basis.", "thermal_terms": "An ideal gas at 1 bar, of rigid rotors with PBE0-D3(BJ)'s unscaled harmonic vibrations. The entropy of modes under about 100 cm⁻¹ is damped by Grimme's formula. Only one conformer counts, so entropies and free energies of floppy molecules are rough. All the methods share these terms, and the spin–orbit shift.", "charges_and_bond_orders": "Intrinsic charges and spin populations come from the DFT code's own form of intrinsic atomic orbitals, and bond orders are Wiberg–Mayer indices in similar orbitals.", "spin_orbit_coupling": "Only degenerate radicals' first-order lowering is counted, from their PBE0 orbitals, or for a free atom from the DFT code's built-in PBE atom."}, "check_against_measurements": "This reaction counts as unchecked, as the check had too few cases like it. On 36 measured main-group bond enthalpies (nearly all to H, halogens or alkyls, and none of them to Ga or In), ωB97M-V is off by a mean of 10 kJ/mol (3.1%), and passes the marks that were set beforehand.", "check_of_the_search": "Of 139 random reactions that were searched again, with 2.5 times the effort and other random starts, 0 of 263 species and 2 of 32 saddles came out over 4 kJ/mol lower. The largest fall in a barrier was 41 kJ/mol (13%). The reaction enthalpies moved by a mean of 0.1 kJ/mol (0.04%). That leaves out 1 whose repeat hadn't ended.", "products_less_reactants": {"enthalpy_at_298_K_kJ_per_mol": {"ωB97M-V": 511.6, "PBE0-D3(BJ)": 478.8, "r²SCAN-D4": 473.2, "ωB97M(2)": 513.9, "CCSD(T)": 517.1}, "agreement": "The 5 values agree on its sign. They span 44 kJ/mol, or 9% of ωB97M-V's.", "its_parts_kJ_per_mol": {"ωB97M-V electronic energy": 525.0, "spin–orbit shift": 0.0, "PBE0-D3(BJ) zero-point energy": -14.5, "heating to 298 K": 1.1}, "PBE0-D3(BJ)_entropy_at_298_K_J_per_mol_K": 211, "ωB97M-V_Gibbs_energy_at_1_bar_kJ_per_mol": {"298 K": 449, "500 K": 403, "700 K": 358}, "D3(BJ)_dispersion's_part_of_PBE0's_value_kJ_per_mol": 14.9}, "the_broken_bond_in_PBE0-D3(BJ)": {"ligand": "OiPr", "distances_Å": {"Si–O": 1.604}, "bond_order": 0.82, "relaxed_force_constant_N_per_m": 542, "ligand's_intrinsic_charge_e": -0.41, "ligand's_Bader_charge_e": -0.79, "electronic_energy_to_part_the_unrelaxed_fragments_kJ_per_mol": 501, "their_relaxation_afterwards_kJ_per_mol": {"the rest": -2, "the ligand": -8}}, "ceilings_on_the_rate": {"method": "A rough ceiling, as no path was searched: the equilibrium constant, times the rate at which the two products would rejoin if every collision of hard spheres 5 Å across did so, and at most kT/h. A barrier to rejoining, a change of spin or the need to line up makes the real rate lower, perhaps by powers of ten. It's the forward rate alone, in the high-pressure limit, so a small molecule at a reactor's pressure can be far slower, and a surface far faster. The rates aren't checked against measurements, and an error of 10 kJ/mol changes one 8-fold at 300 °C. The methods share their entropies, whose error can be tenfold too, and isn't in the spread.", "200 °C": {"log10_of_the_rate_per_s": {"ωB97M-V": -35.4, "PBE0-D3(BJ)": -31.8, "r²SCAN-D4": -31.2, "ωB97M(2)": -35.7, "CCSD(T)": -36.1}, "spread_across_methods_in_powers_of_ten": 4.8, "in_ωB97M-V": {"set_by": "the products' parting", "ΔH_kJ_per_mol": 510, "log10_of_the_prefactor_of_exp(−ΔH/RT)_per_s": 20.9}}, "300 °C": {"log10_of_the_rate_per_s": {"ωB97M-V": -25.5, "PBE0-D3(BJ)": -22.6, "r²SCAN-D4": -22.1, "ωB97M(2)": -25.8, "CCSD(T)": -26.1}, "spread_across_methods_in_powers_of_ten": 4.0, "in_ωB97M-V": {"set_by": "the products' parting", "ΔH_kJ_per_mol": 510, "log10_of_the_prefactor_of_exp(−ΔH/RT)_per_s": 20.9}}, "400 °C": {"log10_of_the_rate_per_s": {"ωB97M-V": -18.6, "PBE0-D3(BJ)": -16.1, "r²SCAN-D4": -15.6, "ωB97M(2)": -18.8, "CCSD(T)": -19.0}, "spread_across_methods_in_powers_of_ten": 3.4, "in_ωB97M-V": {"set_by": "the products' parting", "ΔH_kJ_per_mol": 509, "log10_of_the_prefactor_of_exp(−ΔH/RT)_per_s": 20.9}}}, "species": [{"species": "SiCl2(OiPr)2", "name": "dichlorodiisopropoxysilane", "formula": "C6H14Cl2O2Si", "spin": "singlet", "starts_relaxed": {"by the learned potential": 32, "by DFT, until clearly higher": 3}, "in_PBE0-D3(BJ)": {"bonds_to_the_centre": [{"ligand": "Cl", "count": 2, "distances_Å": {"Si–Cl": 2.051}, "bond_order": 0.85, "relaxed_force_constant_N_per_m": 270, "ligand's_intrinsic_charge_e": -0.34}, {"ligand": "OiPr", "count": 2, "distances_Å": {"Si–O": 1.604}, "bond_order": 0.82, "relaxed_force_constant_N_per_m": 542, "ligand's_intrinsic_charge_e": -0.41}], "angles_degrees": {"Cl–Si–Cl": [105], "Cl–Si–O": [111], "O–Si–O": [107]}, "centre's_charge_e": {"intrinsic": 1.5, "Bader": 3.13}, "dipole_moment_D": 0.27, "highest_filled_level_eV": -8.46, "orbital_gap_eV": 8.19, "zero_point_energy_kJ_per_mol": 531.1, "entropy_at_298_K_J_per_mol_K": 505, "strongest_harmonic_infrared_bands_[cm⁻¹,km/mol]": [[579, 211], [774, 88], [1110, 688], [1138, 202], [3140, 137]], "atoms_Å": "Si 0.000 0.000 0.000; Cl -0.643 -1.880 -0.505; Cl -1.647 0.954 0.762; C 0.525 0.356 -3.628; C -0.169 1.045 -2.477; C -0.262 2.543 -2.648; O 0.576 0.776 -1.280; H -0.014 0.536 -4.560; H 0.575 -0.720 -3.460; H 1.542 0.738 -3.736; H -1.180 0.633 -2.369; H 0.738 2.973 -2.734; H -0.763 2.998 -1.793; H -0.825 2.787 -3.551; C 1.302 0.382 3.425; C 1.070 -0.680 2.376; C 2.065 -1.815 2.445; O 1.180 -0.066 1.085; H 1.226 -0.049 4.425; H 2.298 0.813 3.307; H 0.566 1.181 3.334; H 0.057 -1.085 2.495; H 3.078 -1.433 2.306; H 1.863 -2.552 1.669; H 2.010 -2.309 3.417"}}, {"species": "SiCl2(OiPr)", "name": "dichloro(isopropoxo)silicon", "formula": "C3H7Cl2OSi", "spin": "doublet", "⟨S²⟩_in_ωB97M-V": 0.752, "starts_relaxed": {"by the learned potential": 32, "by DFT, until clearly higher": 3}, "in_PBE0-D3(BJ)": {"bonds_to_the_centre": [{"ligand": "Cl", "count": 1, "distances_Å": {"Si–Cl": 2.066}, "bond_order": 0.92, "relaxed_force_constant_N_per_m": 247, "ligand's_intrinsic_charge_e": -0.32}, {"ligand": "Cl", "count": 1, "distances_Å": {"Si–Cl": 2.048}, "bond_order": 0.96, "relaxed_force_constant_N_per_m": 266, "ligand's_intrinsic_charge_e": -0.29}, {"ligand": "OiPr", "count": 1, "distances_Å": {"Si–O": 1.621}, "bond_order": 0.88, "relaxed_force_constant_N_per_m": 474, "ligand's_intrinsic_charge_e": -0.39}], "angles_degrees": {"Cl–Si–Cl": [110], "Cl–Si–O": [107, 110]}, "centre's_charge_e": {"intrinsic": 1.0, "Bader": 2.28}, "centre's_intrinsic_spin_population": 0.72, "dipole_moment_D": 2.63, "highest_filled_level_eV": -6.48, "orbital_gap_eV": 3.68, "zero_point_energy_kJ_per_mol": 268.7, "entropy_at_298_K_J_per_mol_K": 416, "strongest_harmonic_infrared_bands_[cm⁻¹,km/mol]": [[498, 51], [581, 183], [1058, 238], [1149, 187], [3142, 48]], "atoms_Å": "Si 0.000 0.000 0.000; Cl 0.097 -0.996 1.808; Cl -0.962 -1.163 -1.385; C 2.464 2.079 0.699; C 2.652 0.674 0.170; C 3.837 0.550 -0.758; O 1.495 0.260 -0.569; H 1.610 2.134 1.378; H 3.351 2.398 1.249; H 2.298 2.775 -0.125; H 2.772 -0.018 1.011; H 4.757 0.807 -0.230; H 3.924 -0.469 -1.135; H 3.724 1.226 -1.608"}}, {"species": "OiPr", "name": "isopropoxyl radical", "formula": "C3H7O", "smiles": "CC(C)[O]", "spin": "doublet", "⟨S²⟩_in_ωB97M-V": 0.754}], "run_times": ["search over shapes, conformers and spins, with the learned potential OrbMol-v2, 3 runs (11 to 25 atoms): 14 to 168 s each on 4 vCPUs (AMD EPYC).", "PBE0-D3(BJ) relaxations and vibrations, in the DFT code (25 atoms): 240 s on 16 vCPUs (AMD EPYC).", "single points in four functionals, with PBE0's charges and bond orders, in the DFT code (25 atoms): 91 s on 16 vCPUs (AMD EPYC).", "PBE0-D3(BJ) relaxations and vibrations, in the DFT code (14 atoms): 217 s on 8 vCPUs (AMD EPYC).", "single points in four functionals, with PBE0's charges and bond orders, in the DFT code (14 atoms): 56 s on 8 vCPUs (AMD EPYC).", "PBE0-D3(BJ) relaxations and vibrations, in the DFT code (11 atoms): 35 s on 4 vCPUs (AMD EPYC).", "single points in four functionals, with PBE0's charges and bond orders, in the DFT code (11 atoms): 49 s on 4 vCPUs (AMD EPYC).", "CCSD(T) in a triple-zeta basis, and MP2 in a quadruple-zeta one, in the DFT code (25 atoms): 36 s on one H200.", "CCSD(T) in a triple-zeta basis, and MP2 in a quadruple-zeta one, in the DFT code (14 atoms): 729 s on 16 vCPUs (AMD EPYC).", "CCSD(T) in a triple-zeta basis, and MP2 in a quadruple-zeta one, in the DFT code (11 atoms): 95 s on 8 vCPUs (AMD EPYC).", "PBE0-D3(BJ) single points of the two unrelaxed fragments, in the DFT code (11 atoms): 9 s on 8 vCPUs (AMD EPYC)."]}